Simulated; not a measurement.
{"formula": "LuMn2Si2", "space_group": "I4/mmm", "property": "orbital make-up of the electronic states", "method": {"name": "r²SCAN, with Löwdin's projections of the states", "program": "our DFT code", "known_error": "In our tests on 61 crystals, our DFT code and VASP agreed within 0.05 eV on a centre and 1 point on a share nine times in ten, but another choice of orbitals often changes a share by 10 to 60% of itself, and typically moves a centre by 0.1 eV, or by 0.3 for an early metal's d and 0.7 for a metal's p."}, "notes": ["Our DFT code projects the states on free atoms' orbitals, made orthogonal by Löwdin's method, and our own script averages over energy, so counts and shares are approximate.", "A shell's centre is the mean energy of the middle 80% of its filled states, over all its element's atoms, and its marks are the means around their 10% and 90% points. Its count includes its share of the bonds, so a formally empty shell has one too.", "Energies are from the Fermi level, and states are counted down to −12 eV, or −17 for Lu 5d and Si 3p. A shell may have gaps between its marks, so its centre is a mean and needn't be a level. Weight in a distant band can pull a mark far out, and the centre too.", "Densities of states are of both spins, and are converged to about 5%, except beside narrow peaks and in dips. Those at the Fermi level are averaged over about 0.1 eV, so beside a steep edge they take in its tail.", "The rest of the states lies in shells that aren't named, such as most elements' outer s, or in no orbital, as between the atoms. Most metals' empty p shells aren't projected on, so their neighbours' counts and shares take in part of that weight.", "The d shell of Lu is wide enough to take in part of the neighbours' states, so its weight in the filled states and at the Fermi level can be too high.", "r²SCAN puts Lu's filled 4f levels too high, so their centre is too shallow.", "These states are calculated without spin–orbit coupling, which would split Lu 4f.", "The remaining notes are on the crystal's structure and ground state.", "r²SCAN can give a metal moments that are too large, or that the real one lacks, and can choose the wrong order."], "values": {"filled_shells": {"Lu 5d": {"electrons_per_atom": 2.4, "centre_eV": -3.01, "lower_mark_eV": -8.5, "upper_mark_eV": -0.4}, "Lu 4f": {"electrons_per_atom": 14.0, "centre_eV": -4.61, "lower_mark_eV": -4.7, "upper_mark_eV": -4.5}, "Mn 3d": {"electrons_per_atom": 5.9, "centre_eV": -2.15, "lower_mark_eV": -4.2, "upper_mark_eV": -0.7}, "Si 3p": {"electrons_per_atom": 3.1, "centre_eV": -3.51, "lower_mark_eV": -6.4, "upper_mark_eV": -1.4}}, "states_at_the_fermi_level_per_eV_per_atom": 0.37, "mean_states_per_eV_per_atom_in_ranges_from_the_fermi_level": {"−1.5 to 0 eV": 0.77, "−0.3 to 0 eV": 0.49, "0 to 0.3 eV": 0.36, "0 to 1.5 eV": 0.53}, "shares_at_the_fermi_level_percent": {"Mn 3d": 63, "Lu 5d": 16, "Si 3p": 11, "the rest": 10}, "states_at_the_fermi_level_per_eV_per_atom_of_its_element": {"Lu 5d": 0.29, "Lu 4f": 0.003, "Mn 3d": 0.59, "Si 3p": 0.1}}, "structure": {"cell": {"a": 3.822, "c": 10.395}, "sites": [["Lu", "2a", 0, 0, 0], ["Mn", "4d", 0, 0.5, 0.25], ["Si", "4e", 0, 0, 0.3848]], "relaxed_in": "r²SCAN", "starting_structure": "a calculated one from the Materials Project"}, "ground_state": {"method": "r²SCAN", "program": "our DFT code", "energy_above_hull_meV_per_atom": 0, "magnetic_order": "antiferromagnetic"}, "notes_on_the_results": {"notes": ["Within 1.5 eV of the Fermi level the density of states, per eV and atom and averaged over about 0.1 eV, is highest (1.27) at −1.35 eV. Within 1.5 eV of the Fermi level it is lowest (0.21) at +0.60 eV."]}, "run_times": {"this_property": ["Our DFT code, r²SCAN single point with density of states (10 atoms, 324 k-points, 2,023-point k-mesh for the density of states, spin-polarised): 30 s on 16 vCPUs (Intel Xeon)."]}}